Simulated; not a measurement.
{"formula": "V3O4F2", "space_group": "C2/m", "property": "band gap", "method": {"name": "HSE06, without phonons or spin–orbit coupling", "program": "dft", "known_error": "In our tests on seven magnetic oxides of Ti or V, HSE06's gap was 0.9 to 2.2 eV wider than the measured one."}, "notes": ["The least direct gap is taken within one spin.", "HSE06's band edges were sought on its k-mesh, at points where the ground state's bands lie at or near their edges, and where its own levels pointed to a narrower gap. So a place that symmetry doesn't fix is usually taken from those bands, and is only rough.", "HSE06 can hold up moments and open a false gap in a compound that is really a metal, as many with one d electron or a mixed valence are.", "Coordinates of k are in the reciprocal axes of the conventional cell.", "The remaining notes are on the crystal's structure and ground state.", "r²SCAN+U can choose the wrong magnetic order, or give one to a crystal that really has none."], "caution": "The crystal's structure or ground state is in some doubt; see the notes after the results.", "values": {"band_gap_eV": 1.86, "gap_type": "indirect", "valence_top_at": "zone-boundary point k = (0, 0, 0.5)", "conduction_bottom_at": "near k = (0, 0.4, 0)", "least_direct_gap_eV": 2.0, "least_direct_gap_at": "near k = (0.19, 0, 0.27)", "sizes_of_the_largest_moments_within_atomic_spheres_μB": {"V": 1.52}}, "structure": {"cell": {"a": 6.848, "b": 6.323, "c": 8.885, "beta": 90.25}, "sites": [["V", "2a", 0, 0, 0], ["V", "2d", 0, 0.5, 0.5], ["V", "4i", 0.0001, 0, 0.3251], ["V", "4i", 0.452, 0, 0.1653], ["O", "4g", 0, 0.3072, 0], ["O", "4i", 0.1981, 0, 0.165], ["O", "8j", 0.0039, 0.3021, 0.6693], ["F", "4i", 0.1952, 0, 0.4994], ["F", "4i", 0.2041, 0, 0.8358]], "relaxed_in": "r²SCAN+U (U = 1 eV on V)", "starting_structure": "a calculated one from the Materials Project"}, "ground_state": {"method": "r²SCAN+U", "program": "dft", "energy_above_hull_meV_per_atom": 26, "band_gap_eV": 0.63, "magnetic_order": "ferrimagnetic", "kind_of_order_is_decided_in_this_method": false}, "notes_on_the_results": {"notes": ["Both edges belong to the majority spin.", "The remaining notes are on the crystal's structure and ground state.", "Another structure of this formula, one from the Materials Project in space group Pmn2_1, lies 25 meV per atom below the crystal.", "The magnetic order is undecided, since the lowest states are too close to rank with confidence.", "The gap depends on the order: in r²SCAN+U and on the same k-points, another state, with a net moment of 5.0 μB per formula unit, has a gap that is 0.06 eV narrower."]}, "run_times": {"this_property": ["HSE06 single point with band energies (18 atoms, 48 k-points, bands at 6 k-points, spin-polarised): 40 s on 16 vCPUs (AMD EPYC)."]}}